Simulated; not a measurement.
{"reaction": "In(OtBu) → In + OtBu", "what": "Loss of OtBu from (tert-butoxo)indium as a radical, in the gas", "ligands": {"OtBu": "tert-butoxo"}, "about": "Each species is calculated as one uncharged molecule in vacuum, in its lowest form found, whatever its form in a real solid, liquid or vapour. Molecules are chosen to fill series, and some have never been made.", "series": ["Loss of OtBu from M(OtBu) as a radical, in the gas", "Loss of X from InX as a radical, in the gas"], "method": {"program": "The DFT code, in Gaussian basis sets, with all electrons and scalar relativity (X2C).", "structures": "Shapes, conformers and spins were searched with the learned potential OrbMol-v2. The lowest few of each spin were then relaxed in PBE0-D3(BJ), which also gave the harmonic vibrations. That used x2c-TZVPPall on C and H, and the energies' basis on other atoms.", "energies": "Single points on those structures, each with a search for lower electronic states, in x2c-TZVPPall (quadruple zeta from K on) with added diffuse functions, and with no counterpoise correction. Open shells are unrestricted, and so is a singlet where that lowers it. Each species has the spin that is lowest in ωB97M-V, which is the main method. ωB97M(2) is a double hybrid.", "CCSD(T)": "On restricted Hartree–Fock orbitals, in x2c-TZVPPall, plus MP2's change on going to x2c-QZVPPall with added diffuse functions. Hf to Hg instead have cc-pwCVTZ-PP and cc-pwCVQZ-PP, with core potentials. The valence is correlated, with any shells just under it, and the rest is frozen. It isn't extrapolated to a complete basis.", "thermal_terms": "An ideal gas at 1 bar, of rigid rotors with PBE0-D3(BJ)'s unscaled harmonic vibrations. The entropy of modes under about 100 cm⁻¹ is damped by Grimme's formula. Only one conformer counts, so entropies and free energies of floppy molecules are rough. All the methods share these terms, and the spin–orbit shift.", "charges_and_bond_orders": "Intrinsic charges and spin populations come from the DFT code's own form of intrinsic atomic orbitals, and bond orders are Wiberg–Mayer indices in similar orbitals.", "spin_orbit_coupling": "Only degenerate radicals' first-order lowering is counted, from their PBE0 orbitals, or for a free atom from the DFT code's built-in PBE atom."}, "check_against_measurements": "This reaction counts as unchecked, as the check had too few cases like it. On 36 measured main-group bond enthalpies (nearly all to H, halogens or alkyls, and none of them to Ga or In), ωB97M-V is off by a mean of 10 kJ/mol (3.1%), and passes the marks that were set beforehand.", "check_of_the_search": "Of 139 random reactions that were searched again, with 2.5 times the effort and other random starts, 0 of 263 species and 2 of 32 saddles came out over 4 kJ/mol lower. The largest fall in a barrier was 41 kJ/mol (13%). The reaction enthalpies moved by a mean of 0.1 kJ/mol (0.04%). That leaves out 1 whose repeat hadn't ended.", "doubts": ["In has a degenerate ground state, whose spin–orbit lowering (about 19 kJ/mol to first order) is treated only roughly, and may be missed in part or wholly. Every method shares that error."], "products_less_reactants": {"enthalpy_at_298_K_kJ_per_mol": {"ωB97M-V": 336.4, "PBE0-D3(BJ)": 325.5, "r²SCAN-D4": 329.2, "ωB97M(2)": 347.6, "CCSD(T)": 347.0}, "agreement": "The 5 values agree on its sign. They span 22 kJ/mol, or 7% of ωB97M-V's.", "its_parts_kJ_per_mol": {"ωB97M-V electronic energy": 358.9, "spin–orbit shift": -19.6, "PBE0-D3(BJ) zero-point energy": -4.9, "heating to 298 K": 2.0}, "PBE0-D3(BJ)_entropy_at_298_K_J_per_mol_K": 115, "ωB97M-V_Gibbs_energy_at_1_bar_kJ_per_mol": {"298 K": 302, "500 K": 277, "700 K": 251}, "D3(BJ)_dispersion's_part_of_PBE0's_value_kJ_per_mol": 10.3}, "the_broken_bond_in_PBE0-D3(BJ)": {"ligand": "OtBu", "distances_Å": {"In–O": 2.012}, "bond_order": 0.87, "relaxed_force_constant_N_per_m": 211, "ligand's_intrinsic_charge_e": -0.5, "ligand's_Bader_charge_e": -0.7, "electronic_energy_to_part_the_unrelaxed_fragments_kJ_per_mol": 352, "their_relaxation_afterwards_kJ_per_mol": {"the rest": 0, "the ligand": -5}}, "ceilings_on_the_rate": {"method": "A rough ceiling, as no path was searched: the equilibrium constant, times the rate at which the two products would rejoin if every collision of hard spheres 5 Å across did so, and at most kT/h. A barrier to rejoining, a change of spin or the need to line up makes the real rate lower, perhaps by powers of ten. It's the forward rate alone, in the high-pressure limit, so a small molecule at a reactor's pressure can be far slower, and a surface far faster. The rates aren't checked against measurements, and an error of 10 kJ/mol changes one 8-fold at 300 °C. The methods share their entropies, whose error can be tenfold too, and isn't in the spread.", "200 °C": {"log10_of_the_rate_per_s": {"ωB97M-V": -21.2, "PBE0-D3(BJ)": -20.0, "r²SCAN-D4": -20.4, "ωB97M(2)": -22.4, "CCSD(T)": -22.4}, "spread_across_methods_in_powers_of_ten": 2.4, "in_ωB97M-V": {"set_by": "the products' parting", "ΔH_kJ_per_mol": 337, "log10_of_the_prefactor_of_exp(−ΔH/RT)_per_s": 16.0}}, "300 °C": {"log10_of_the_rate_per_s": {"ωB97M-V": -14.7, "PBE0-D3(BJ)": -13.7, "r²SCAN-D4": -14.0, "ωB97M(2)": -15.7, "CCSD(T)": -15.6}, "spread_across_methods_in_powers_of_ten": 2.0, "in_ωB97M-V": {"set_by": "the products' parting", "ΔH_kJ_per_mol": 337, "log10_of_the_prefactor_of_exp(−ΔH/RT)_per_s": 16.0}}, "400 °C": {"log10_of_the_rate_per_s": {"ωB97M-V": -10.1, "PBE0-D3(BJ)": -9.2, "r²SCAN-D4": -9.5, "ωB97M(2)": -10.9, "CCSD(T)": -10.9}, "spread_across_methods_in_powers_of_ten": 1.7, "in_ωB97M-V": {"set_by": "the products' parting", "ΔH_kJ_per_mol": 337, "log10_of_the_prefactor_of_exp(−ΔH/RT)_per_s": 16.0}}}, "species": [{"species": "In(OtBu)", "name": "(tert-butoxo)indium", "formula": "C4H9InO", "spin": "singlet", "spins_tried": ["singlet", "triplet"], "starts_relaxed": {"by the learned potential": 30, "by DFT, until clearly higher": 3}, "in_PBE0-D3(BJ)": {"bonds_to_the_centre": [{"ligand": "OtBu", "count": 1, "distances_Å": {"In–O": 2.012}, "bond_order": 0.87, "relaxed_force_constant_N_per_m": 211, "ligand's_intrinsic_charge_e": -0.5}], "centre's_charge_e": {"intrinsic": 0.49, "Bader": 0.7}, "dipole_moment_D": 1.42, "highest_filled_level_eV": -6.63, "orbital_gap_eV": 5.3, "zero_point_energy_kJ_per_mol": 326.1, "entropy_at_298_K_J_per_mol_K": 382, "strongest_harmonic_infrared_bands_[cm⁻¹,km/mol]": [[1023, 193], [1229, 228], [3042, 50], [3122, 107], [3131, 58]], "atoms_Å": "In 0.000 0.000 0.000; C -2.622 -2.998 -1.340; C -2.676 -1.482 -1.168; C -2.481 -0.802 -2.520; C -4.021 -1.075 -0.573; O -1.663 -1.098 -0.283; H -1.658 -3.292 -1.758; H -2.737 -3.484 -0.370; H -3.412 -3.354 -2.004; H -2.509 0.285 -2.401; H -3.260 -1.084 -3.233; H -1.514 -1.082 -2.946; H -4.150 -1.541 0.404; H -4.059 0.009 -0.442; H -4.852 -1.376 -1.216"}}, {"species": "In", "name": "indium atom", "formula": "In", "spin": "doublet", "⟨S²⟩_in_ωB97M-V": 0.753, "spins_tried": ["doublet", "quartet"], "in_PBE0-D3(BJ)": {"centre's_intrinsic_spin_population": 1.0, "dipole_moment_D": 0.0, "highest_filled_level_eV": -3.6, "orbital_gap_eV": 1.68, "zero_point_energy_kJ_per_mol": 0.0, "entropy_at_298_K_J_per_mol_K": 174, "atoms_Å": "In 0.000 0.000 0.000"}}, {"species": "OtBu", "name": "tert-butoxyl radical", "formula": "C4H9O", "smiles": "CC(C)(C)[O]", "spin": "doublet", "⟨S²⟩_in_ωB97M-V": 0.754}], "run_times": ["search over shapes, conformers and spins, with the learned potential OrbMol-v2, 2 runs (14 to 15 atoms): 17 to 34 s each on 4 vCPUs (AMD EPYC, Intel Xeon).", "PBE0-D3(BJ) relaxations and vibrations, in the DFT code (15 atoms): 265 s on 8 vCPUs (AMD EPYC).", "single points in four functionals, with PBE0's charges and bond orders, in the DFT code (15 atoms): 103 s on 8 vCPUs (AMD EPYC).", "PBE0-D3(BJ) relaxations and vibrations, in the DFT code, 2 runs (1 to 14 atoms): 20 to 50 s each on 4 vCPUs (AMD EPYC).", "single points in four functionals, with PBE0's charges and bond orders, in the DFT code, 2 runs (1 to 14 atoms): 30 to 85 s each on 4 vCPUs (AMD EPYC).", "PBE0 single points without and with spin–orbit coupling, in the DFT code, 3 runs (1 to 15 atoms): 10 to 50 s each on 4 vCPUs (AMD EPYC).", "CCSD(T) in a triple-zeta basis, and MP2 in a quadruple-zeta one, in the DFT code, 2 runs (14 to 15 atoms): 120 to 158 s each on 16 vCPUs (AMD EPYC).", "CCSD(T) in a triple-zeta basis, and MP2 in a quadruple-zeta one, in the DFT code (1 atoms): 14 s on 4 vCPUs (AMD EPYC).", "PBE0-D3(BJ) single points of the two unrelaxed fragments, in the DFT code (14 atoms): 15 s on 4 vCPUs (AMD EPYC)."]}